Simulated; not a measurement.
{"title": "On fluorinated β-Ga₂O₃(010), with 11.6 F per nm², one Ga atom takes 2 NMe₃", "sort": "ligand addition", "process": "A model of a step in thermal atomic layer etching. Materials and reagents are varied systematically, so this pair needn't be a known or workable etch.", "surface": "fluorinated β-Ga₂O₃(010), with 11.6 F per nm². The reacting atom is one of the top Ga atoms, chosen for its bonds to F. It starts with 3 F and 2 O as neighbours, of which no F is terminal.", "notation": "Each energy is that of its equation's right side less the left, so it's negative where energy is released. What isn't in square brackets is a gas. NMe₃ is trimethylamine.", "series": [{"series": "On fluorides and fluorinated surfaces, a metal atom takes 2 NMe₃", "what_changes": "the surface", "here": "fluorinated β-Ga₂O₃(010), with 11.6 F per nm²"}, {"series": "On fluorinated β-Ga₂O₃(010), with 11.6 F per nm², one Ga atom takes 2 of a neutral base", "what_changes": "the ligand", "here": "NMe₃"}, {"series": "On fluorinated β-Ga₂O₃(010), with 11.6 F per nm², one Ga atom takes one NMe₃ after another", "what_changes": "their number", "here": 2}], "method": {"slab": "The slab was cut from the bulk crystal, with 6 planes, of which the lowest 2 are held. Some of the top layer's O were each exchanged for two F, at places that were sought with the learned potential PET-MAD and ranked in r²SCAN+rVV10. Its back has the same ending, which is held too. For this record DFT relaxed all but the 48 held atoms of the slab's 136 (Ga₄₈O₅₆F₃₂), in a periodic cell of 11.59 by 12.21 Å at 104° (1.37 nm²) that is 30 Å high.", "dft": "Plane-wave PAW DFT in our DFT code, with a cutoff of 570 eV (around which the plane waves fade out), the Γ point alone, Gaussian smearing of 0.02 eV and a dipole correction. Each gas is one molecule in a box, at the same cutoff. Structures were converged on r²SCAN+rVV10's own forces, to 0.03 eV/Å unless a doubt says otherwise, by our optimiser, in which a learned potential only chooses the next point. Each energy is then a single point with a search for lower electronic states, magnetic ones included. The values in HSE06-D3(BJ), rev-vdW-DF2, RPBE and ωB97M-V are such single points on r²SCAN+rVV10's structures, and not those methods' own minima or saddles. RPBE has no dispersion term, so can put a state that dispersion binds, as it does a large adsorbed molecule, far too high.", "search": "Each changed surface was searched with the potential PET-MAD-S 1.6, learned from r²SCAN without spin, with D3(BJ) added, in 144 to 624 relaxations from random starts, short hot dynamics, ligands placed anew and hops of anions. Only forms in which every ligand is whole and bonded to the reacting atom, and no other metal atom has moved by over 1.6 Å, were counted. Those counts include a deeper search, from new starts and with more moves of anions, for the surface without its Ga atom and 3 F. The vacancy was also searched without the limit on moves. Molecules' shapes and spins were searched with the learned potential OrbMol-v2. DFT relaxed the lowest one or few of each, and its own lowest is given. A lower form may exist."}, "known_errors": ["This sort of step hasn't been checked against measurements on surfaces.", "A search with twice the effort and another seed led DFT to a form of one of the changed surfaces over 0.1 eV lower in 11 of 46 repeated cases (by up to 1.33 eV). Those repeats were made without any deeper search. On halides, slabs with 1.5 to 2.1 times the atoms changed 12 cases' energies by 0.076 eV on average (2.1% of their mean size), and by at most 0.22. VASP, on the same structures and where it found the same total moments, changed 26 cases' energies by 0.035 eV on average (1.3% of their mean size), and by at most 0.18. A finer k-mesh changed 24 cases' energies by 0.007 eV on average (0.2% of their mean size), and by at most 0.08.", "With two or more ligands on the atom, one search alone can miss a far lower form. ", "Molecules and crystals passed our check of the changes between like cases, against measured or tabulated enthalpies, which include the vibrations that these energies lack. r²SCAN+rVV10's mean errors, with their shares of the enthalpies' mean size, were 0.17 eV (5%) for 19 sublimations of halides, 0.10 eV (9%) for 13 gaseous dimers and adducts, 0.31 eV (33%) for 9 gas reactions that each exchange two to four F for Cl (half of it from InF₃ alone) and 0.33 eV (35%) for 4 reactions that form gaseous acetylacetonates. In the first two groups its values mostly lie above the enthalpies. On r²SCAN+rVV10's structures the four shares were 4, 8, 50 and 52% in HSE06-D3(BJ); 11, 10, 39 and 46% in rev-vdW-DF2; 43, 42, 41 and 53% in RPBE; 4, 5, 35 and 24% in ωB97M-V.", "Energies are electronic ones, extrapolated to no smearing, with no zero-point, thermal or entropy terms and no spin–orbit coupling. They hold for this slab and coverage, and the slab's size wasn't varied for this case.", "These are differences between minima. No barrier was calculated, nor any decomposition of the ligands, and each gas is the one written molecule, though some would condense or form larger ones."], "values": [{"quantity": "energy for the atom to leave as its plain halide", "definition": "[the starting surface] → [the surface without its Ga atom and 3 F] + GaF₃", "eV": {"r²SCAN+rVV10": 4.97, "HSE06-D3(BJ)": 4.35, "rev-vdW-DF2": 3.98, "RPBE": 2.21, "ωB97M-V": 4.9}, "agreement": "The 4 methods with dispersion agree on the sign, and span 0.99 eV, or 20% of r²SCAN+rVV10's value. RPBE, without dispersion, has the same sign as r²SCAN+rVV10."}, {"quantity": "energy of the whole removal from this site", "definition": "[the starting surface] + 2 NMe₃ → [the surface without its Ga atom and 3 F] + GaF₃(NMe₃)₂", "eV": {"r²SCAN+rVV10": 1.77, "HSE06-D3(BJ)": 1.5, "rev-vdW-DF2": 1.22, "RPBE": 0.44, "ωB97M-V": 1.83}, "agreement": "The 4 methods with dispersion agree on the sign, and span 0.61 eV, or 34% of r²SCAN+rVV10's value. RPBE, without dispersion, has the same sign as r²SCAN+rVV10."}, {"quantity": "energy of the vacancy's healing", "definition": "[the surface without its Ga atom and 3 F] → [the surface without its Ga atom and 3 F, with its other metal atoms free to change sites]", "eV": {"r²SCAN+rVV10": -1.22, "HSE06-D3(BJ)": -1.05, "rev-vdW-DF2": -0.94, "RPBE": -0.64, "ωB97M-V": -1.12}, "agreement": "The 4 methods with dispersion agree on the sign, and span 0.28 eV, or 23% of r²SCAN+rVV10's value. RPBE, without dispersion, has the same sign as r²SCAN+rVV10."}], "notes": ["In 144 relaxations, from the site as it was prepared, the potential found no minimum for the Ga atom with 2 NMe₃ on it, or for a state on the way to it. Most often a ligand was no longer bonded to the reacting atom. So the values that need it aren't given.", "The energies of leaving and removal are to the vacancy at the atom's own site. Adding the energy of healing gives them once its neighbours have moved."], "states": {"about": "All of these are r²SCAN+rVV10's, unless a key names another method. An atom's number is its place in the cell, and a bonded neighbour is any atom within about 1.3 times the sum of the covalent radii. A slab's gap and edges are those of the whole thin slab at its k-points, surface states and underside included, so they aren't the material's own. Where a molecule has no bound empty level, its LUMO is a state of its box. The dipole is the whole cell's, and is positive where its positive end is on top. Numbers differ from state to state. Positions are those of the reacting atom, its ligands and their bonded neighbours, or of the atoms around a vacancy, with the vacuum along +z.", "each": [{"state": "the starting surface", "formula": "Ga₄₈O₅₆F₃₂", "bonded_neighbours_Å": {"Ga125": "O102 1.85, O116 1.87, F109 1.93, F131 1.94, F129 1.98"}, "bonds_that_tie_it_to_the_surface_Å": {"Ga125": [1.85, 1.87, 1.93, 1.94, 1.98]}, "bader_charges_e": {"Ga125": 2.11}, "gap_eV": {"r²SCAN+rVV10": 3.34, "HSE06-D3(BJ)": 4.58}, "band_edges_from_the_vacuum_eV": {"r²SCAN+rVV10": {"highest_filled": -8.92, "lowest_empty": -5.59}, "HSE06-D3(BJ)": {"highest_filled": -9.83, "lowest_empty": -5.24}}, "dipole_e_Å": 0.0, "positions_Å": "O102 4.33 -0.01 13.62; F109 5.69 2.14 14.81; O116 2.88 2.11 14.84; Ga125 4.26 0.91 15.23; F129 5.79 0.00 16.08; F131 2.89 0.00 16.27"}, {"state": "the surface with 1 NMe₃ on its Ga atom", "formula": "Ga₄₈C₃H₉NO₅₆F₃₂", "bonded_neighbours_Å": {"Ga125": "O116 1.90, O102 1.94, F109 1.97, F131 2.05, F129 2.27, N137 2.09"}, "bonds_that_tie_it_to_the_surface_Å": {"Ga125": [1.9, 1.94, 1.97, 2.05, 2.27]}, "ligands'_bonds_to_metal_atoms_Å": ["NMe₃: N137–Ga125 2.09"], "rise_from_its_starting_place_Å": 0.27, "bader_charges_e": {"Ga125": 2.02, "N137": -1.07, "sum over the ligands": 0.26}, "gap_eV": {"r²SCAN+rVV10": 3.37, "HSE06-D3(BJ)": 4.62}, "dipole_e_Å": 0.83}, {"state": "NMe₃", "formula": "C₃H₉N", "bader_charges_e": {"N1": -1.03}}, {"state": "the surface without its Ga atom and 3 F", "formula": "Ga₄₇O₅₆F₂₉", "other_starts_relaxed_by_dft_lie_higher_by_eV": [0.31], "bonded_neighbours_Å": {"Ga125": "F129 1.74, O103 1.90, O102 1.94, O115 1.96, O113 2.07", "O115": "Ga117 1.78, Ga99 1.89, Ga125 1.96", "O102": "Ga81 1.84, Ga98 1.87, Ga125 1.94", "Ga117": "F131 1.72, F110 1.94, O115 1.78, O90 1.88", "F129": "Ga125 1.74", "F127": "Ga124 1.72", "Ga97": "O112 1.91, O101 1.92, O85 1.93, O105 2.07, O73 2.13, F110 1.94", "Ga124": "F127 1.72, F109 1.87, O114 1.83, O101 1.87"}, "gap_eV": {"r²SCAN+rVV10": 3.19, "HSE06-D3(BJ)": 4.46}, "dipole_e_Å": -0.48, "positions_Å": "Ga97 4.27 13.74 13.60; O102 1.35 11.76 13.66; O115 -0.17 13.72 14.86; Ga117 1.11 14.94 15.05; Ga124 4.48 10.82 15.21; Ga125 -0.06 11.77 14.98; F127 4.19 11.77 16.62; F129 -0.16 11.69 16.72"}, {"state": "GaF₃(NMe₃)₂", "formula": "GaC₆H₁₈N₂F₃", "bonded_neighbours_Å": {"Ga1": "F2 1.80, F4 1.80, F3 1.80, N18 2.11, N5 2.12"}, "bader_charges_e": {"Ga1": 2.03, "F2": -0.77, "F3": -0.77, "F4": -0.77, "N5": -1.08, "N18": -1.08}, "homo_lumo_gap_eV": {"r²SCAN+rVV10": 6.43, "HSE06-D3(BJ)": 6.94}, "positions_Å": "Ga1 8.42 9.40 9.47; F2 6.64 9.65 9.56; F3 9.41 10.36 8.31; F4 9.21 8.19 10.54; N5 8.13 7.91 8.00; C6 7.46 8.51 6.83; C7 7.31 6.83 8.56; C8 9.45 7.38 7.60; H9 6.50 8.92 7.16; H10 7.30 7.76 6.06; H11 8.08 9.32 6.45; H12 7.14 6.05 7.81; H13 7.81 6.42 9.43; H14 6.35 7.25 8.87; H15 10.05 8.20 7.20; H16 9.94 6.96 8.47; H17 9.33 6.60 6.83; N18 8.70 10.89 10.94; C19 8.15 12.16 10.44; C20 10.15 11.03 11.20; C21 8.01 10.49 12.17; H22 8.67 12.43 9.52; H23 8.29 12.95 11.19; H24 7.09 12.03 10.24; H25 10.54 10.08 11.55; H26 10.65 11.31 10.28; H27 10.32 11.80 11.96; H28 8.14 11.25 12.95; H29 8.41 9.54 12.51; H30 6.95 10.37 11.95"}, {"state": "GaF₃", "formula": "GaF₃", "bonded_neighbours_Å": {"Ga1": "F4 1.72, F2 1.72, F3 1.72"}, "bader_charges_e": {"Ga1": 2.07, "F4": -0.69}}, {"state": "the surface without its Ga atom and 3 F, with its other metal atoms free to change sites", "formula": "Ga₄₇O₅₆F₂₉", "other_starts_relaxed_by_dft_lie_higher_by_eV": [0.27, 0.5], "bonded_neighbours_Å": {"Ga124": "O112 1.88, O114 1.89, O102 1.91, O103 1.95, F127 1.94", "O114": "Ga116 1.81, Ga124 1.89, Ga99 1.94", "O102": "Ga81 1.82, Ga98 1.89, Ga124 1.91", "Ga116": "F130 1.72, F126 1.92, O114 1.81, O90 1.85", "F127": "Ga125 1.87, Ga124 1.94", "Ga97": "O85 1.89, O111 1.89, O101 1.93, O105 2.02, O73 2.20, F126 1.94", "Ga98": "O86 1.87, O112 1.88, O102 1.89, O107 1.96, O74 1.98", "Ga125": "F128 1.86, F127 1.87, F110 1.90, F109 1.90, O103 2.02, O104 2.03"}, "gap_eV": {"r²SCAN+rVV10": 3.37, "HSE06-D3(BJ)": 4.61}, "dipole_e_Å": -0.31}]}, "run_times": ["r²SCAN+rVV10 relaxation in our DFT code, with the learned potential PET-MAD choosing the steps, 8 runs (132 to 149 atoms): 33 to 250 s each on 16 vCPUs (AMD EPYC, Intel Xeon).", "r²SCAN+rVV10 single point in our DFT code, with a search for lower electronic states, 8 runs (132 to 149 atoms): 56 to 198 s each on 16 vCPUs (AMD EPYC, Intel Xeon).", "search for low forms with the learned potential PET-MAD and D3(BJ), 4 runs (132 to 149 atoms): 1,647 to 3,575 s each on 16 vCPUs (AMD EPYC, Intel Xeon).", "search for low forms with the learned potential PET-MAD and D3(BJ), 3 runs (132 to 136 atoms): 1,759 to 1,982 s each on 32 vCPUs (AMD EPYC, Intel Xeon).", "rev-vdW-DF2 single point in our DFT code, with a search for lower electronic states, 4 runs (132 to 149 atoms): 44 to 158 s each on 16 vCPUs (AMD EPYC, Intel Xeon).", "RPBE single point in our DFT code, with a search for lower electronic states, 4 runs (132 to 149 atoms): 32 to 85 s each on 16 vCPUs (AMD EPYC, Intel Xeon).", "HSE06-D3(BJ) single point in our DFT code, with a search for lower electronic states, 3 runs (132 to 136 atoms): 14 to 20 s each on one H200.", "ωB97M-V single point in our DFT code, with a search for lower electronic states, 3 runs (132 to 136 atoms): 28 to 46 s each on one H200.", "HSE06-D3(BJ) single point in our DFT code, with a search for lower electronic states (149 atoms): 19 s on one H100.", "ωB97M-V single point in our DFT code, with a search for lower electronic states (149 atoms): 40 s on one H100.", "search for a molecule's low forms with the learned potential OrbMol-v2, 3 runs (4 to 30 atoms): 15 to 247 s each on 8 vCPUs (AMD EPYC).", "r²SCAN+rVV10 relaxation of a molecule in our DFT code, with the learned potential OrbMol-v2 choosing the steps, 3 runs (4 to 30 atoms): 16 to 58 s each on 16 vCPUs (AMD EPYC).", "r²SCAN+rVV10 single point of a molecule in our DFT code, with a search for lower electronic states, 2 runs (4 to 13 atoms): 29 to 40 s each on 8 vCPUs (AMD EPYC).", "rev-vdW-DF2 single point of a molecule in our DFT code, with a search for lower electronic states, 2 runs (4 to 13 atoms): 20 to 22 s each on 8 vCPUs (AMD EPYC).", "RPBE single point of a molecule in our DFT code, with a search for lower electronic states, 2 runs (4 to 13 atoms): 10 to 11 s each on 8 vCPUs (AMD EPYC).", "HSE06-D3(BJ) single point of a molecule in our DFT code, with a search for lower electronic states, 2 runs (4 to 13 atoms): 23 to 30 s each on 8 vCPUs (AMD EPYC).", "ωB97M-V single point of a molecule in our DFT code, with a search for lower electronic states, 2 runs (4 to 13 atoms): 61 to 89 s each on 8 vCPUs (AMD EPYC).", "r²SCAN+rVV10 single point of a molecule in our DFT code, with a search for lower electronic states (30 atoms): 166 s on 16 vCPUs (Intel Xeon).", "rev-vdW-DF2 single point of a molecule in our DFT code, with a search for lower electronic states (30 atoms): 75 s on 16 vCPUs (Intel Xeon).", "RPBE single point of a molecule in our DFT code, with a search for lower electronic states (30 atoms): 32 s on 16 vCPUs (Intel Xeon).", "HSE06-D3(BJ) single point of a molecule in our DFT code, with a search for lower electronic states (30 atoms): 12 s on one H100.", "ωB97M-V single point of a molecule in our DFT code, with a search for lower electronic states (30 atoms): 22 s on one H100."]}